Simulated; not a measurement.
{"formula": "Sc2RhIrIn4", "space_group": "Amm2", "property": "optical response and colour of a metal", "method": {"name": "r²SCAN", "program": "dft", "known_error": "In our tests on 21 metals, its reflectance near 633 nm missed the measured one by 4 percentage points in the median, but by 19 to 28 in copper, TiN and AuAl₂, and in an earlier test by 38 in VN."}, "notes": ["The spectrum is that of independent particles, without local fields or spin–orbit coupling. The free electrons' damping isn't calculated, but taken as 0.1 eV. The transitions between bands are smeared by 0.1 eV, and their lifetimes, which would smooth peaks and dips, are left out.", "A reflectance is a flat surface's at normal incidence, and the colour is that of its mirror reflection in daylight. They and ε are means over polarisations. The film is free-standing and has that mean ε, and the sunlight is AM1.5G. The sphere is far smaller than the wavelength, and a value for a range is a mean over photon energy.", "The lowest plasmon is taken as the first energy at which ε₁ rises through zero with an ε₂ under 2, or under 5 if that zero is sharp. The strongest peak of energy loss can lie far higher. Over 8 eV ε₁ often grazes zero, so the plasmon can be many eV wide, and another zero could have counted. Its energy hasn't been tested against measurement."], "caution": "The crystal's structure or ground state is in some doubt; see the notes after the results.", "values": {"unscreened_plasma_energy_of_free_electrons_eV": 4.12, "least_unscreened_plasma_energy_over_polarisations_eV": 4.01, "polarisation_of_plasmon_and_onset": "none, as they are those of the mean ε", "lowest_plasmon_eV": 12.97, "interband_onset_eV": null, "reflectance_percent": {"450 nm": 55, "550 nm": 53, "633 nm": 54, "650 nm": 54}, "permittivity_at_633_nm": {"ε1": 4.1, "ε2": 24}, "interband_ε2": {"0.5 eV": 49, "0.75 eV": 25, "1 eV": 15, "1.25 eV": 17, "1.5 eV": 20, "2 eV": 23, "3 eV": 16, "5 eV": 7.6}, "colour_CIELAB": {"L*": 78, "a*": 0, "b*": -1, "C*": 1}, "sunlight_absorbed_by_an_opaque_piece_percent": 45, "daylight_through_a_10_nm_film_percent": 20, "width_of_hyperbolic_range_eV": 0.0, "absorption_of_a_small_sphere_in_water_um2_per_um3": {"400 to 700 nm": 12, "700 to 1350 nm": 5.8}, "mean_interband_ε2_from_800_to_2500_nm": 23}, "structure": {"cell": {"a": 8.626, "b": 3.778, "c": 9.983}, "sites": [["Sc", "2a", 0, 0, 0], ["Sc", "2b", 0.5, 0, 0.1436], ["Rh", "2a", 0, 0, 0.307], ["Ir", "2b", 0.5, 0, 0.8348], ["In", "4c", 0.2029, 0, 0.7109], ["In", "4c", 0.2949, 0, 0.4316]], "relaxed_in": "r²SCAN", "starting_structure": "a calculated one from the Open Quantum Materials Database"}, "ground_state": {"method": "r²SCAN", "program": "dft", "energy_above_hull_meV_per_atom": 57, "magnetic_order": "none"}, "notes_on_the_results": {"notes": ["The free electrons' plasma energy is 4.12 eV (4.3 along a, 4.0 along b and 4.1 along c). The mean ε₁ first rises through zero at 1.07 eV, but with an ε₂ of 16 that is too damped to count as a plasmon. The lowest zero that is sharp, or has little loss, is the plasmon at 12.97 eV.", "Up to 8 eV, the mean ε₂ of the transitions between bands has a local peak of 25 at 1.8 eV. It is already over 1 at 0.3 eV, the lowest energy that is looked at, so no onset is given. A clear window, in which it stays under 1 just above the plasmon, is looked for only where the plasmon lies under 5 eV.", "At 633 nm, depending on the polarisation, it reflects 51% along a, 54% along b and 55% along c, a contrast of 4 points.", "Between 0.5 and 5 eV, a small sphere of it in water absorbs with its most prominent peak at 1.06 eV, where its cross-section for each volume is 6.7 μm² per μm³ and ε is −3.0 + 16i for the polarisation that absorbs most. By 5 eV that cross-section has risen further, to 66. The sphere's plasmon needs ε₁ near −3.5 and a small ε₂.", "From 2.26 eV to 2.66 eV, ε₁ is negative for one polarisation and positive for another, and that is the widest of several such stretches. But to count as hyperbolic it has to be larger in size than ε₂ in both, and no such range is 0.05 eV wide. Within that stretch it comes nearest at 2.48 eV, where ε is 3.1 + 22i along a, −0.58 + 26i along b and −2.6 + 19i along c.", "The remaining notes are on the crystal's structure and ground state.", "The crystal's relaxation moved far from the starting structure."]}, "run_times": {"this_property": ["r²SCAN single point with independent-particle optics (8 atoms, 432 k-points, 216-point k-mesh for the optics, 123 bands, k·p interpolation between the k-points): 3.3 min on 4 vCPUs (Intel Xeon)."]}}